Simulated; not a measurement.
{"formula": "Zn2InPN4", "space_group": "Pmn2_1", "property": "Seebeck coefficient against doping and temperature", "of": {"carriers": "holes"}, "method": {"name": "Boltzmann equation at a constant relaxation time, on r²SCAN's bands with spin–orbit coupling", "program": "The DFT code and BoltzTraP2 26.3.1"}, "notes": ["BoltzTraP2 interpolated the bands from 188 k-points that symmetry leaves distinct, and misses further points near the edges by about 1 meV.", "Each mass is that of one parabolic band with as many holes and the same conductivity or Seebeck coefficient.", "The values without an axis are for grains of all orientations side by side.", "While one sign of carrier conducts, the coefficient depends on how the relaxation time changes with energy, and not on its length. The second set of values has scattering in proportion to the density of states, which in doped crystals missed measurements by more, nearly always falling short, and sometimes had the wrong sign.", "The highest power factor is sought among the dopings of 10¹⁷ to 10²¹ per cm³ that give the coefficient the carriers' own sign, and leave the Fermi level within 0.5 eV of the gap.", "Doping only moves the Fermi level in the static crystal's bands, which is crude at 10²¹ per cm³. Phonon drag and polarons are left out, and whether the crystal can be so doped or so heated isn't calculated.", "The remaining notes are on the crystal's structure and ground state.", "The gap in r²SCAN is typically 20 to 30% too narrow, by our tests."], "caution": "Some of these results are doubtful; see the notes after them.", "values": {"net_doping_per_cm3": [1e+18, 1e+19, 1e+20, 1e+21], "seebeck_coefficient_microvolt_per_K": {"300 K": [598, 400, 212, 62], "600 K": [684, 486, 290, 110], "900 K": [731, 533, 335, 148]}, "seebeck_coefficient_with_scattering_by_density_of_states_microvolt_per_K": {"300 K": [526, 330, 153, 45], "600 K": [631, 433, 241, 77], "900 K": [682, 484, 288, 104]}, "seebeck_coefficient_by_axis_microvolt_per_K": {"a": {"300 K": [600, 403, 215, 64], "600 K": [686, 488, 291, 107], "900 K": [726, 528, 330, 137]}, "b": {"300 K": [569, 371, 178, 14], "600 K": [636, 438, 240, 64], "900 K": [702, 504, 308, 152]}, "c": {"300 K": [620, 423, 233, 76], "600 K": [712, 514, 318, 138], "900 K": [767, 568, 371, 185]}}, "conductivity_over_relaxation_time_1e18_per_ohm_m_s": {"300 K": [0.024, 0.23, 2.3, 18], "600 K": [0.02, 0.2, 1.9, 16], "900 K": [0.017, 0.17, 1.6, 14]}, "conductivity_over_relaxation_time_by_axis_1e18_per_ohm_m_s": {"a": {"300 K": [0.051, 0.51, 5.0, 41], "600 K": [0.044, 0.44, 4.3, 37], "900 K": [0.037, 0.37, 3.6, 31]}, "b": {"300 K": [0.011, 0.11, 0.97, 3.9], "600 K": [0.0064, 0.064, 0.6, 3.3], "900 K": [0.0045, 0.044, 0.42, 3.0]}, "c": {"300 K": [0.0086, 0.086, 0.87, 8.8], "600 K": [0.0087, 0.087, 0.88, 8.7], "900 K": [0.0086, 0.086, 0.86, 8.4]}}, "fermi_level_below_the_valence_band_top_eV": {"300 K": [-0.11, -0.05, 0.02, 0.14], "600 K": [-0.29, -0.17, -0.04, 0.12], "900 K": [-0.48, -0.31, -0.12, 0.09]}, "conductivity_mass_in_electron_masses": {"300 K": [1.2, 1.2, 1.2, 1.6], "600 K": [1.4, 1.4, 1.5, 1.7], "900 K": [1.7, 1.7, 1.7, 2.0]}, "seebeck_mass_in_electron_masses": {"300 K": [2.2, 2.2, 2.3, 2.1], "600 K": [2.2, 2.2, 2.2, 2.0], "900 K": [2.1, 2.1, 2.1, 2.0]}, "highest_power_factor_over_relaxation_time_1e10_W_per_m_K2_s": {"300 K": 11, "600 K": 23, "900 K": 32}, "doping_at_that_power_factor_per_cm3": {"300 K": 3e+20, "600 K": 4e+20, "900 K": 7e+20}, "seebeck_coefficient_at_that_power_factor_microvolt_per_K": {"300 K": 145, "600 K": 169, "900 K": 174}, "gap_of_these_bands_eV": 1.85}, "structure": {"cell": {"a": 6.389, "b": 5.513, "c": 5.226}, "sites": [["Zn", "4b", 0.2477, 0.1694, 0], ["In", "2a", 0, 0.3476, 0.4986], ["P", "2a", 0, 0.6806, 0.0015], ["N", "2a", 0, 0.3912, 0.9101], ["N", "2a", 0, 0.6958, 0.3169], ["N", "4b", 0.2095, 0.8222, 0.8866]], "relaxed_in": "r²SCAN", "starting_structure": "a calculated one from the Alexandria database"}, "ground_state": {"method": "r²SCAN", "program": "dft", "energy_above_hull_meV_per_atom": 0, "magnetic_order": "none"}, "notes_on_the_results": {"notes": ["The bands have a gap of 1.85 eV, against a gap of 1.85 eV without spin–orbit coupling.", "Within 0.3 eV of their top, the valence bands have maxima at Γ (one valley) and at the zone-boundary point k = (0, 0.5, 0) (one valley, 0.01 eV lower). Here k is in the reciprocal axes of the conventional cell. Valleys with a barrier of under 15 meV between them count as one."], "on_the_method": {"known_error": "In our only tests with gaps over 1 eV in r²SCAN, on three oxides and TiCoSb, whose gaps reach 2.2 eV, it fell short of all 14 measured coefficients, typically by a third."}}, "run_times": {"this_property": ["r²SCAN+SOC single point with band energies, 3 runs (16 atoms, 48 k-points): from 28 s (bands at 45 k-points) to 49 s (bands at 101 k-points) on 16 vCPUs (AMD EPYC), summing to 2.0 min.", "BoltzTraP2, band interpolation and Boltzmann transport (16 atoms, 14 bands, 188 irreducible k-points): 4 s on 4 vCPUs (AMD EPYC).", "BoltzTraP2, band interpolation and search for valleys (16 atoms, 14 bands, 188 irreducible k-points): 2 s on 4 vCPUs (AMD EPYC).", "Together these used 32 vCPU-minutes."]}}